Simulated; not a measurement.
{"formula": "Tl2SnS3", "space_group": "C2/m", "property": "relaxed structure and ground state", "method": {"name": "SCAN", "program": "VASP 6.6.1", "in_general": "The crystal is relaxed with density functional theory in VASP, a plane-wave PAW code, using SCAN, a meta-GGA functional, with spin. DFT starts from a learned potential's guess (PET-MAD or PET-OMat) where that lies near the starting structure, and from the starting structure too where the guess goes far. A few collinear magnetic orders are tried wherever a moment survives, and the relaxation keeps the starting symmetry unless such an order lowers it. All this is at 0 K, for perfectly ordered crystals, without zero-point energy, spin–orbit coupling, a Hubbard U or long-range dispersion forces. VASP gives the energies, forces and stresses, and our own optimiser moves the atoms and the cell, with the stress corrected for the finite cutoff.", "caveats": ["Spin–orbit coupling, which is left out, may narrow this gap. In our tests on 202 insulators with thallium, pooled over methods from PBE and r²SCAN to hybrids and G₀W₀, it took 0.15 eV off the gap in the median, and up to 1.0."]}, "structure": {"cell": {"a": 23.36, "b": 3.864, "c": 7.432, "beta": 91.95}, "sites": [["Tl", "4i", 0.0104, 0, 0.2517], ["Tl", "4i", 0.1591, 0, 0.7686], ["Sn", "4i", 0.3503, 0, 0.7341], ["S", "4i", 0.2152, 0, 0.2693], ["S", "4i", 0.4109, 0, 0.4856], ["S", "4i", 0.4125, 0, 0.9925]], "relaxed_in": "SCAN", "starting_structure": "a measured one from the Crystallography Open Database", "before_relaxation": {"space_group": "C2/m", "cell": {"a": 23.052, "b": 3.837, "c": 7.386, "beta": 94.04}, "sites": [["Tl", "4i", 0.0059, 0, 0.2525], ["Tl", "4i", 0.1636, 0, 0.7875], ["Sn", "4i", 0.3509, 0, 0.7188], ["S", "4i", 0.2141, 0, 0.288], ["S", "4i", 0.4106, 0, 0.472], ["S", "4i", 0.413, 0, 0.9884]]}}, "values": {"volume_Å3_per_atom": 27.94, "density_g_per_cm3": 6.18, "formation_energy_eV_per_atom": -0.455, "band_gap_eV": 1.19, "least_direct_gap_eV": 1.19, "magnetic_order": "none"}, "measured": ["Measured at an unlisted temperature: a = 23.052 Å, b = 3.837 Å, c = 7.386 Å and β = 94.04° (Monatshefte für Chemie 115, 1133, 1984; COD 1540278). The relaxed volume is 2.9% larger. In the measured cell, the relaxed fractional coordinates put every atom within 0.17 Å of its measured place."], "notes_on_the_results": {"notes": ["Relaxed Tl₂SnS₃: space group C2/m, 12 atoms in the primitive cell, 27.94 Å³ per atom, 6.18 g/cm³", "Neighbours: Tl1 has 8 S at 3.24 to 3.53 Å and 5 Tl at 3.74 to 3.96 Å [TlS₈ cube]. Tl2 has 6 S (2 at 3.12, 2 at 3.14 and 2 at 3.53 Å) [2 more S at 3.90 to 3.98 Å]. Sn has 4 S (2 at 2.37 and 2 at 2.46 Å) [SnS₄ tetrahedron, angles 103 to 112°]. S1 has 2 Sn at 2.46 Å (103° apart) and 2 Tl at 3.53 Å. S2 has 1 Sn at 2.37 Å and 6 Tl (2 at 3.12, 2 at 3.27 and 2 at 3.53 Å). S3 has 1 Sn at 2.37 Å and 6 Tl (2 at 3.14, 2 at 3.24 and 2 at 3.52 Å). The shortest Tl–Sn distance is 3.78 Å and Sn–Sn 3.86 Å.", "Formation energy: −0.455 eV per atom, from hcp Tl (space group P6_3/mmc), grey Sn (space group Fd-3m) and orthorhombic S₈ (space group Fddd).", "Magnetism: no moments survive from a start with parallel spins.", "Band gap (SCAN): 1.19 eV, direct, at Γ. Spin–orbit coupling, which is left out, may narrow this gap. In our tests on 202 insulators with thallium, pooled over methods from PBE and r²SCAN to hybrids and G₀W₀, it took 0.15 eV off the gap in the median, and up to 1.0."]}, "run_times": {"this_calculation": ["VASP, SCAN single point (12 atoms, 25 k-points, spin-polarised, light settings): 13 min on 4 vCPUs (AMD EPYC).", "The learned potential PET-OMat, finite-difference Hessian to precondition DFT's relaxation, 2 runs (12 atoms): 10 to 11 s each on 4 vCPUs (AMD EPYC).", "VASP, SCAN relaxation, 2 runs (12 atoms): 14 min (60 k-points, 3 steps) and 19 min (25 k-points, 8 steps) on 16 vCPUs (AMD EPYC).", "VASP, SCAN single point with band energies (12 atoms, 36 k-points, bands at 103 k-points): 23 min on 16 vCPUs (AMD EPYC).", "Together these used 16 vCPU-hours."]}}